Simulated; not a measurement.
{"step": "SiHCH3* → SiCH3* + H*", "face": "W(110)", "about": "Part of a network of reactions for the thermal atomic layer deposition of W on itself. The slab was cut from the crystal at rev-vdW-DF2's lattice (a = 3.172 Å), and is 6.7 Å thick, with its lowest 50% of atoms held. In rev-vdW-DF2's tests of this slab with Cl, CO and an adatom, a finer k-mesh than the energies' moved an energy of adsorption by up to 0.04 eV (2.1%), a wider cell (where the site was the same) by 0.010 eV (0.5%), and more held layers by 0.02 eV (0.8%), where the percentages are of those energies' mean size.", "method": "Plane-wave PAW DFT in our DFT code. rev-vdW-DF2 made the structures and vibrations, from starts that learned potentials proposed, and r²SCAN+rVV10, optB88-vdW and RPBE are single points on those structures. optB88-vdW is close kin to rev-vdW-DF2, so their agreement shows little, and RPBE has no dispersion, so it binds large fragments too weakly. A star marks what is adsorbed. Each fragment is alone in its cell on a clean face, where a film that grows is crowded and rough. Energies are electronic, with no zero-point energy unless they say so. The slab is W64, with its lowest 32 atoms held, in a cell of 1.14 nm² by 25 Å, with a dipole correction. Its k-mesh is 3×3 for structures and 3×3 for energies, which are extrapolated from a Gaussian smearing of 0.2 eV. Each energy had a search for lower electronic states. rev-vdW-DF2's also tested for a magnet, and the other methods have spin only where it found one. Wavenumbers are with the slab held still, so by the reduced mass the stretch of a bond to one of its atoms is too low, by up to about half where that atom is much the lighter. Reactants and products are each at their lowest found, and apart, from runs that aren't among those timed here. Atoms count as bonded within 1.22 times the sum of their covalent radii plus 0.1 Å, and hollows of different stacking aren't told apart.", "search": "The learned potential PET-MAD began 18 scans and 40 guesses with the bonds half made, and refined the lowest, which it also tried at 24 other places. Another learned potential climbed from 32 copies of the lowest tops. DFT tried 1 of the lowest paths, and a lower one may exist. Moves between sites and conformers are taken to be faster than the step. One calculator jumped between all these structures, which is the likely cause of any warning on its trajectory's energy.", "known_errors": ["Against 15 barriers of small molecules on Ru, Rh, Ir and NiAl, derived from measurements (three are those of functionals that match molecular beams, one of them RPBE), the mean absolute error was 0.41 eV (46% of the mean size) in rev-vdW-DF2, 0.50 (55%) in r²SCAN+rVV10, 0.35 (39%) in optB88-vdW and 0.16 (18%) in RPBE. On average rev-vdW-DF2 put the 7 from the gas 0.56 eV (77%) too low, the 5 splittings on the surface 0.29 eV (31%) too low and the 3 recombinations 0.28 eV (22%) too high. In rev-vdW-DF2, 29 differences between them of over 0.2 eV (0.87 on average) were 58% off, and 86% had the right sign. So rev-vdW-DF2 missed our pass mark (0.2 eV and 25%, with differences under 50% off and 85% right in sign). RPBE met it. Trends between faces are barely tested. No measured case had a halogen, a precursor or a large ligand, or was on Mo or a silicide.", "A random 162 steps were searched again on PET-MAD alone, about three times as hard and from another seed. In rev-vdW-DF2 its top was over 0.1 eV lower (about 14% of a typical barrier) in 24, and that much higher in 11. Only 10 of the lower ones were converged saddles that lead to the products, and those were at most 0.5 eV lower.", "As a test of the program alone, VASP made r²SCAN+rVV10 single points on the same structures for 1099 steps of smaller fragments without spin. Its barriers differed from our DFT code's by a mean 0.004 eV (0.6% of their mean size), and by at most 0.03."], "outcome": "The top is a saddle that was converged on DFT's forces, with a negative curvature along its mode. DFT relaxations from its two sides gave the structures before and after it. Those could stop at 0.05 eV/Å, so either may be a shelf and no true minimum.", "top_above_the_reactants_eV": {"rev-vdW-DF2": 0.03, "r²SCAN+rVV10": 0.03, "optB88-vdW": 0.04, "RPBE": 0.03, "range": "0.01 eV, of values near zero (0.01 eV without RPBE)"}, "reaction_energy_eV": {"rev-vdW-DF2": -0.43, "r²SCAN+rVV10": -0.51, "optB88-vdW": -0.42, "RPBE": -0.43, "range": "0.09 eV, 20% of their mean size (0.09 eV without RPBE)", "signs": "agree"}, "rates": {"about": "By transition-state theory, at kT/h over the highest in free energy of the top and the two sides, with no tunnelling, diffusion or count of equivalent paths. Where two fragments meet, a constant is per site, and is to be multiplied by both coverages. The adsorbate's atoms vibrate harmonically on a rigid slab, with imaginary modes and those under 50 cm⁻¹ raised to that, which understates the entropy of what is loosely bound.", "°C": [200, 300, 400], "forward": {"rev-vdW-DF2_zero_point_change_to_the_top_eV": -0.05, "rev-vdW-DF2_prefactor_over_the_top_at_300_°C_per_s": "7.2e+12", "log10_rate_constant_per_s": {"rev-vdW-DF2": [13.0, 13.0, 13.1], "r²SCAN+rVV10": [13.0, 13.1, 13.1], "optB88-vdW": [12.9, 13.0, 13.0], "RPBE": [13.0, 13.0, 13.0], "range": [0.1, 0.1, 0.1], "range_without_RPBE": [0.1, 0.1, 0.1]}}, "backward": {"rev-vdW-DF2_zero_point_change_to_the_top_eV": -0.04, "rev-vdW-DF2_prefactor_over_the_top_at_300_°C_per_s": "8.7e+12", "log10_rate_constant_per_s": {"rev-vdW-DF2": [8.4, 9.3, 9.9], "r²SCAN+rVV10": [7.5, 8.6, 9.3], "optB88-vdW": [8.5, 9.3, 9.9], "RPBE": [8.3, 9.2, 9.8], "range": [1.0, 0.7, 0.6], "range_without_RPBE": [1.0, 0.7, 0.6]}}}, "in_rev-vdW-DF2": {"apart": {"SiHCH3*": "Si to 4 W; H to 1 W", "SiCH3*": "Si to 4 W", "H*": "H to 3 W"}, "along_the_path": {"before": {"eV_against_the_top_on_the_structures_mesh": -0.03, "parting_Si5–H6_Å": 1.73, "bonded": "Si to 4 W; H to 1 W"}, "top": {"eV_against_the_top_on_the_structures_mesh": 0.0, "parting_Si5–H6_Å": 1.98, "bonded": "Si to 4 W; H to 1 W"}, "after": {"eV_against_the_top_on_the_structures_mesh": -0.42, "parting_Si5–H6_Å": 3.38, "bonded": "Si to 4 W; H to 3 W"}}, "at_the_top": {"bonds_to_the_slab_Å": {"Si5–W(s)": [2.47, 2.48, 2.76, 2.98], "H6–W(s)": [1.8]}, "own_bonds_Å": {"C1–H2": 1.1, "C1–H3": 1.1, "C1–H4": 1.1, "C1–Si5": 1.88}, "bader_charge_e": -0.38, "bader_charges_e": {"C1": -0.72, "H2": 0.03, "H3": 0.03, "H4": 0.03, "Si5": 0.6, "H6": -0.37}, "work_function_eV": {"clean": 5.02, "with_it": 4.61}, "d_band_centre_of_the_bonded_atoms_when_clean_eV": 0.0, "largest_move_of_a_slab_atom_Å": 0.09, "wavenumbers_cm-1": "439i 72 77 114 148 245 286 385 707 733 757 1218 1393 1398 1666 2944 3026 3037", "structure_Å": "C1 0.00 0.00 3.73; H2 0.88 0.51 4.15; H3 -0.05 -1.02 4.14; H4 -0.90 0.55 4.04; Si5 0.11 -0.04 1.86; H6 -1.56 -1.09 1.71; W(s) -0.95 -1.33 0.03; W(s) -1.79 1.35 0.04; W(s) 1.83 -1.27 0.08; W(s) 0.96 1.37 0.01"}}, "run_times": ["a search for a fragment's poses with the learned potential PET-MAD (70 atoms): 109 s on 16 vCPUs (AMD EPYC).", "a search for a step's saddles with the learned potential PET-MAD (70 atoms): 492 s on 16 vCPUs (AMD EPYC).", "rev-vdW-DF2 search for a saddle and its ends in our DFT code, with the learned potential PET-MAD choosing the steps (70 atoms): 1,554 s on 16 vCPUs (AMD EPYC).", "rev-vdW-DF2 relaxation of a slab in our DFT code (64 atoms): 78 s on 16 vCPUs (Intel Xeon).", "rev-vdW-DF2 single point on a slab in our DFT code, with a search for lower electronic states, 3 runs (64 to 70 atoms): 122 to 322 s each on 16 vCPUs (AMD EPYC, Intel Xeon).", "r²SCAN+rVV10 single point on a slab in our DFT code, with a search for lower electronic states, 2 runs (64 to 70 atoms): 151 to 258 s each on 16 vCPUs (AMD EPYC, Intel Xeon).", "optB88-vdW single point on a slab in our DFT code, with a search for lower electronic states, 2 runs (64 to 70 atoms): 45 to 61 s each on 16 vCPUs (AMD EPYC).", "RPBE single point on a slab in our DFT code, with a search for lower electronic states, 2 runs (64 to 70 atoms): 29 to 69 s each on 16 vCPUs (AMD EPYC).", "searches for saddles and their ends with a learned potential, and not DFT (70 atoms): 15 s on one shared H100.", "rev-vdW-DF2 force constants of an adsorbate by finite differences in our DFT code (70 atoms): 1,784 s on 16 vCPUs (Intel Xeon)."]}